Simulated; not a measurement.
{"formula": "SrMg2IrGa", "space_group": "P4/mmm", "property": "magnetic moments under pressure", "method": {"name": "r²SCAN, from cells of slightly less and more volume with the shape and atoms relaxed, at 0 K", "program": "dft", "known_error": "In our tests of r²SCAN on three strongly magnetic metals, the net moment's fall with pressure was within 12% of the measured one in two of them, but three times too small in YFe₂, and in 29 crystals whose d ln m/d ln V was 1 or more, another meta-GGA found no magnetic order in half, and typically differed by a factor of two in the rest."}, "notes": ["The values leave out spin–orbit coupling."], "caution": "The crystal's structure or ground state is in some doubt; see the notes after the results.", "values": {"log_moment_slope_with_log_volume": -0.12, "hydrostatic_bulk_modulus_GPa": 62.6}, "structure": {"cell": {"a": 5.018, "c": 4.819}, "sites": [["Sr", "1a", 0, 0, 0], ["Mg", "2e", 0, 0.5, 0.5], ["Ir", "1d", 0.5, 0.5, 0.5], ["Ga", "1c", 0.5, 0.5, 0]], "relaxed_in": "r²SCAN", "starting_structure": "a calculated one from the Alexandria database"}, "ground_state": {"method": "r²SCAN", "program": "dft", "energy_above_hull_meV_per_atom": 35, "magnetic_order": "ferromagnetic", "kind_of_order_is_decided_in_this_method": false}, "notes_on_the_results": {"notes": ["With 2% less and more volume (steps of 0.02 in ln V), and the shape and atoms relaxed, in the same magnetic order, the pressure changes by +1.30 and −1.20 GPa, which is a bulk modulus of 62.6 GPa. Each 1% of volume changes a by 0.37% and c by 0.26%.", "The integral of the spin density's size, which is 0.07 μB per atom, changes by +0.23% when squeezed and by −0.24% when stretched, so d ln m/d ln V is −0.12. The net moment changes by +0.002 and −0.002 μB per formula unit.", "The remaining notes are on the crystal's structure and ground state.", "The magnetic order is undecided, since no order with opposed spins was tried. DFT often gives a metal weak moments that the real one lacks, so this one's may not be real."]}, "run_times": {"this_property": ["r²SCAN relaxation in a fixed cell, 5 runs (5 atoms, 686 k-points, spin-polarised, 1 step): 6 to 22 s each on 16 vCPUs, summing to 59 s."]}}